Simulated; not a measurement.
{"formula": "SrTiO3", "space_group": "Imma", "property": "large polarons", "method": {"name": "r²SCAN, by Fröhlich's model and Feynman's solution of it, from the band masses, the Born charges and the vibrations at Γ", "program": "dft", "known_error": "In our tests on six simple semiconductors and halides, the electrons' coupling lay within 20% of the value that follows from measurements in five (listed by Devreese, arXiv:cond-mat/0004497) and was half of it in CuCl (whose measured phonon we took from memory), and holes, edges of d or f bands and compounds of Pb, Bi or Po weren't tested."}, "notes": ["Masses are in electron masses, at the polar phonons' energy from each band edge, and α is the Fröhlich coupling. The model leaves out short-range forces, which can trap a carrier whatever its α.", "The remaining notes are on the crystal's structure and ground state.", "The gap in r²SCAN is typically 20 to 30% too narrow, by our tests."], "caution": "Some of these results are doubtful; see the notes after them.", "structure": {"cell": {"a": 5.522, "b": 7.805, "c": 5.53}, "sites": [["Sr", "4e", 0, 0.25, 0.5003], ["Ti", "4a", 0, 0, 0], ["O", "4e", 0, 0.25, 0.0228], ["O", "8g", 0.25, 0.5115, 0.25]], "relaxed_in": "r²SCAN", "starting_structure": "a calculated one from the Open Quantum Materials Database"}, "values": {"electron_frohlich_coupling": null, "electron_polaron_binding_meV": null, "electron_polaron_mass_m_e": null, "hole_frohlich_coupling": null, "hole_polaron_binding_meV": null, "hole_polaron_mass_m_e": null, "mean_longitudinal_polar_phonon_meV": null}, "ground_state": {"method": "r²SCAN", "program": "dft", "energy_above_hull_meV_per_atom": 0, "magnetic_order": "none"}, "notes_on_the_results": {"notes": ["A vibration at Γ is imaginary, at 91i cm⁻¹, so the crystal would distort. That vibration's kinetic energy is 66% O and 31% Ti.", "ε∞ is 5.65. What follows is for the undistorted crystal, and leaves out any vibration that stays imaginary with the long wave's own field. By the others, 1/ε∞ − 1/ε₀, as a mean over directions, is 0.180, which is over 1/ε∞, as it can be only in an unstable crystal. The longitudinal polar modes that screen most lie between 58 and 95 meV. Of all this, only ε∞ counts as a value.", "Electrons, at Γ: the conductivity mass is 0.69, and α uses ⟨√m⟩² = 0.81, over 3 bands. Summed over the polar modes, α is 2.04, and with a mean phonon of 87 meV the length √(ħ/2mω) is 7.4 Å. The polaron is bound by 182 meV, and its mass is 1.1. The bands' mixing, which is left out, would make the polaron heavier. By direction and band, the masses run from about 0.44 to 3.8 or more, so one mass stands for them only roughly. None of these numbers for the electrons counts as a value, since the crystal would distort.", "Holes, at Γ: the conductivity mass is 1.9, and α uses ⟨√m⟩² = 2.5, over 3 bands. Summed over the polar modes, α is 3.55, and with a mean phonon of 87 meV the length √(ħ/2mω) is 4.2 Å. The polaron is bound by 325 meV, and its mass is 4.7. The bands' mixing, which is left out, would make the polaron heavier. By direction and band, the masses run from about 0.95 to 10 or more, so one mass stands for them only roughly. So heavy a carrier, with so short a length, may really be a small polaron, which this model doesn't describe. None of these numbers for the holes counts as a value, since the crystal would distort.", "The remaining notes are on the crystal's structure and ground state.", "The crystal's relaxation began in space group Pnma with 20 atoms in the primitive cell, and ended within 0.03 Å of the higher symmetry of space group Imma."]}, "run_times": {"this_property": ["r²SCAN DFPT Γ-point phonons, permittivity and Born charges with their ground state (10 atoms, 5×5×5 k-mesh, further k-points of its own for the field's response): 18 s on 16 vCPUs (AMD EPYC).", "r²SCAN single point with band energies, 6 runs (10 atoms, 4×4×4 k-mesh): from 4 s (bands at 1 k-point) to 9 s (bands at 56 k-points) on 4 vCPUs (AMD EPYC), summing to 33 s.", "Together these used 7.0 vCPU-minutes."]}}